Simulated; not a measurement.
{"formula": "Ti2SnC", "space_group": "P6_3/mmc", "property": "the elastic constants, and the bulk, shear and Young's moduli", "method": {"name": "small strains, starting from the crystal as relaxed in AM05", "program": "VASP 6.6.1", "run_in": "AM05", "as_run": ["VASP strained the relaxed crystal, in AM05."], "in_general": "The cell is strained slightly along each independent direction, its atoms are relaxed, and the elastic constants are read from the stresses, in the ground state's own method and magnetic order. The moduli are Hill's means for a dense polycrystal at 0 K. They say how a perfect crystal gives at first, and nothing of when it yields or breaks. Our DFT code, VASP or ABINIT gives the forces and stresses, and our own scripts fit the constants to them. Outside our DFT code they also relax the atoms, and they correct VASP's stress for its cutoff."}, "notes": ["VASP strained the relaxed crystal, in AM05."], "values": {"bulk_modulus_in_GPa": 149, "shear_modulus_in_GPa": 103, "Young's_modulus_in_GPa": 250}, "structure": {"cell": {"a": 3.134, "c": 13.635}, "sites": [["Ti", "4f", "1/3", "2/3", 0.581], ["Sn", "2c", "1/3", "2/3", 0.25], ["C", "2a", 0, 0, 0]], "relaxed_in": "AM05", "starting_structure": "a calculated one from the Materials Project"}, "notes_on_the_results": {"notes": ["Elastic constants in GPa (atoms relaxed under strains of about 2%, x along a and y in the plane of a and b): C₁₁ = 283, C₁₂ = 86.2, C₁₃ = 79.9, C₃₃ = 279, C₄₄ = 108.", "A polycrystal, by Hill's mean: bulk modulus 149 GPa, shear modulus 103 GPa, Young's modulus 250 GPa, Poisson's ratio 0.22."]}, "run_times": {"this_calculation": ["The learned potential PET-OMat, finite-difference Hessian to precondition DFT's relaxation, 4 runs (8 atoms): 11 to 12 s each on 4 vCPUs (AMD EPYC), summing to 47 s.", "VASP, AM05 relaxation in a fixed cell for the elastic constants, 4 runs (8 atoms, 2,420 k-points, 3 steps): 6.2 to 71 min each on 16 vCPUs (AMD EPYC), summing to 2.0 h.", "Together these used 31 vCPU-hours."]}}